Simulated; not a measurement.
{"formula": "BiVO4", "space_group": "I4_1/a", "property": "Seebeck coefficient against doping and temperature", "of": {"carriers": "holes"}, "method": {"name": "Boltzmann equation at a constant relaxation time, on r²SCAN's bands with spin–orbit coupling", "program": "The DFT code and BoltzTraP2 26.3.1"}, "notes": ["BoltzTraP2 interpolated the bands from 380 k-points that symmetry leaves distinct, and misses further points near the edges by about 1 meV.", "Each mass is that of one parabolic band with as many holes and the same conductivity or Seebeck coefficient.", "The values without an axis are for grains of all orientations side by side.", "While one sign of carrier conducts, the coefficient depends on how the relaxation time changes with energy, and not on its length. The second set of values has scattering in proportion to the density of states, which in doped crystals missed measurements by more, nearly always falling short, and sometimes had the wrong sign.", "Doping only moves the Fermi level in the static crystal's bands, which is crude at 10²¹ per cm³. Phonon drag and polarons are left out, and whether the crystal can be so doped or so heated isn't calculated.", "The remaining notes are on the crystal's structure and ground state.", "With spin–orbit coupling a gap in r²SCAN is usually too narrow, so it needn't be nearer the real one than the gap without."], "caution": "Some of these results are doubtful; see the notes after them.", "values": {"net_doping_per_cm3": [1e+18, 1e+19, 1e+20, 1e+21], "seebeck_coefficient_microvolt_per_K": {"300 K": [691, 493, 298, 123], "600 K": [765, 567, 369, 174], "900 K": [794, 595, 397, 198]}, "seebeck_coefficient_with_scattering_by_density_of_states_microvolt_per_K": {"300 K": [625, 427, 236, 89], "600 K": [735, 537, 341, 165], "900 K": [788, 590, 392, 202]}, "seebeck_coefficient_by_axis_microvolt_per_K": {"a": {"300 K": [694, 496, 301, 127], "600 K": [770, 571, 373, 178], "900 K": [798, 599, 401, 201]}, "c": {"300 K": [681, 483, 288, 110], "600 K": [750, 552, 354, 158], "900 K": [778, 580, 382, 182]}}, "conductivity_over_relaxation_time_1e18_per_ohm_m_s": {"300 K": [0.022, 0.22, 2.2, 20], "600 K": [0.019, 0.19, 1.9, 18], "900 K": [0.017, 0.17, 1.7, 16]}, "conductivity_over_relaxation_time_by_axis_1e18_per_ohm_m_s": {"a": {"300 K": [0.025, 0.25, 2.5, 24], "600 K": [0.023, 0.23, 2.2, 21], "900 K": [0.02, 0.2, 2.0, 19]}, "c": {"300 K": [0.015, 0.15, 1.5, 13], "600 K": [0.012, 0.12, 1.2, 11], "900 K": [0.0098, 0.098, 0.97, 8.9]}}, "fermi_level_below_the_valence_band_top_eV": {"300 K": [-0.14, -0.08, -0.02, 0.07], "600 K": [-0.34, -0.22, -0.1, 0.04], "900 K": [-0.56, -0.38, -0.2, 0.0]}, "conductivity_mass_in_electron_masses": {"300 K": [1.3, 1.3, 1.3, 1.4], "600 K": [1.5, 1.5, 1.5, 1.6], "900 K": [1.7, 1.7, 1.7, 1.8]}, "seebeck_mass_in_electron_masses": {"300 K": [4.6, 4.6, 4.6, 4.7], "600 K": [4.1, 4.1, 4.1, 3.8], "900 K": [3.4, 3.4, 3.4, 3.1]}, "highest_power_factor_over_relaxation_time_1e10_W_per_m_K2_s": {"300 K": 32, "600 K": 54, "900 K": 62}, "doping_at_that_power_factor_per_cm3": {"300 K": 7e+20, "600 K": 1e+21, "900 K": 1e+21}, "seebeck_coefficient_at_that_power_factor_microvolt_per_K": {"300 K": 150, "600 K": 177, "900 K": 198}, "gap_of_these_bands_eV": 2.28}, "structure": {"origin_choice": 2, "cell": {"a": 5.121, "c": 11.621}, "sites": [["Bi", "4a", 0, 0.25, 0.125], ["V", "4b", 0, 0.25, 0.625], ["O", "16f", 0.1391, 0.0011, 0.7037]], "relaxed_in": "r²SCAN", "starting_structure": "a measured one from the Crystallography Open Database"}, "ground_state": {"method": "r²SCAN", "program": "dft", "energy_above_hull_meV_per_atom": 0, "magnetic_order": "none"}, "notes_on_the_results": {"notes": ["The bands have a gap of 2.28 eV, against a gap of 2.42 eV without spin–orbit coupling.", "Within 0.3 eV of their top, the valence bands have maxima at a point near k = (0.35, 0.33, 0.01) (4 valleys). Here k is in the reciprocal axes of the conventional cell. Valleys with a barrier of under 15 meV between them count as one.", "The highest power factor is sought among the dopings of 10¹⁷ to 10²¹ per cm³ that give the coefficient the carriers' own sign, and leave the Fermi level within 0.5 eV of the gap. At 900 K it is still rising at one of those limits.", "The remaining notes are on the crystal's structure and ground state.", "The crystal's relaxation began in space group C2/c with 12 atoms in the primitive cell, and ended within 0.03 Å of the higher symmetry of space group I4_1/a.", "Without spin–orbit coupling, a wide gap in r²SCAN of an oxide of Bi is typically within about 10% of the measured edge of absorption."], "on_the_method": {"known_error": "In our only tests with gaps over 1 eV in r²SCAN, on three oxides and TiCoSb, whose gaps reach 2.2 eV, it fell short of all 14 measured coefficients, typically by a third."}}, "run_times": {"this_property": ["r²SCAN+SOC single point with band energies, 3 runs (12 atoms, 75 k-points): from 10 s (bands at 44 k-points) to 27 s (bands at 196 k-points) on 16 vCPUs (AMD EPYC), summing to 54 s.", "BoltzTraP2, band interpolation and Boltzmann transport (12 atoms, 10 bands, 380 irreducible k-points): 6 s on 4 vCPUs (AMD EPYC).", "BoltzTraP2, band interpolation and search for valleys (12 atoms, 10 bands, 380 irreducible k-points): 3 s on 4 vCPUs (AMD EPYC).", "Together these used 15 vCPU-minutes."]}}